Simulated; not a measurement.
{"material": "amorphous Al₀.₆Nd₀.₄O₁.₅ on Si", "family": "amorphous insulators on silicon, germanium and other cubic channels", "design": {"channel": "Si", "host": "Al", "guest": "Nd", "share": 0.4, "nitrogen": 0}, "what": "one periodic stack of amorphous Al₀.₆Nd₀.₄O₁.₅ and Si(001), with two interfaces", "formula": "Al29Nd19O88Si88", "method": "A stack is periodic, with two abrupt interfaces on Si(001), and has no native oxide, interlayer, hydrogen or fixed charge. The insulator has just enough extra anions to take the electrons of the faces' cut bonds. The insulator was melted and quenched between the faces by the learned potential PET-MAD, with every mass set to 25 u, under restraints that keep the channel whole, its back bonds free of anions, the anions apart and the film unpolarised. Then r²SCAN relaxed it for up to about eight steps at one k-point, with the channel's inner planes held, and lined up the two sides by the potentials at their atoms. The insulator's edges are medians over 6 cells of the glass alone, which PET-MAD quenched and r²SCAN relaxed. They are from PBE0 with 1/ε∞ of exact exchange, in one snapshot of PET-MAD's zero-point and 300 K vibrations. The channel's edges are HSE06's at r²SCAN's lattice, with the valence edge raised as spin–orbit coupling raises r²SCAN's. The code is our DFT code, but for the channel's lattice and spin–orbit shift and the glass's ε∞, which are VASP's.", "check_against_measurements": {"summary": "This method failed its check, against internal photoemission from one group on 12 channels and photoemission from seven groups on silicon. Between channels, a change in the insulator's conduction edge over the channel's valence edge was 0.68 eV off (root mean square), where 0.5 was allowed and predicting no change gives 0.70. A change of insulator was 0.69 eV off for electrons, against 0.64, and 0.87 for holes, against 0.92. Without silica, both were about twice as far off as predicting no change. Against internal photoemission, the conduction edges of insulators other than silica lay 0.5 eV too low on silicon, on average, and 0.5 eV too high on germanium. Barriers for holes were 0.7 eV too high on average, and Al₂O₃'s and HfO₂'s on silicon 0.9 to 2.3 eV too high. Nine of the alloy channels weren't compared, SiGe among them. The channel's gap, which the barrier for electrons subtracts, is unchecked, as are the density, the permittivity and the bonds.", "properties": {}}, "known_limit": "Where our DFT code holds a lanthanide's 4f shell in the core, it uses pslibrary's PAW files with an added f projector. That projector was set by agreement with VASP, so a repeat in VASP isn't wholly independent.", "caveats": ["The potential feels no long-range field, and it sets where the ions near the interface end up, and so the interface's dipole. Melting eight pairs again in r²SCAN moved their mean barriers by up to 0.7 eV, and the standard errors leave that out.", "A stack has a gap if r²SCAN gives it over 0.3 eV at its one k-point. The others are averaged in, and the mean is unsound if they are the majority.", "The learned potential treated Nd as La. DFT has Nd with its 4f shell in the core, so the edges leave out any 4f levels.", "By our own rule, a cell is partly crystallised if its cations' strongest Bragg peak is over half a perfect crystal's. Glassy ones have 0.15 to 0.4 of it, and some lie between.", "The hybrid's gaps of these glasses can miss those of real films by about 2 eV either way. Silica's is 9.9 eV against a measured 8.9 (Afanas'ev and Stesmans, 2000)."], "why_null": "On silicon, melts by this potential put the conduction edges of Al₂O₃, AlN and ZrO₂ 0.9 to 1.7 eV below those from internal photoemission, so such melts' barriers are left null where the cations are mostly Al or mostly Zr.", "against_photoemission": "This very pair wasn't compared. In the check's Al₂O₃ on Si, the insulator's conduction edge over the channel's valence edge is 1.37 eV below the median of 4 series of measurements (whose values span 0.6 eV), and the barrier for holes is 1.87 eV above the median of 6 series of measurements (whose values span 1.0 eV). This design may miss by another amount.", "this_stack": {"electron_barrier_ev": null, "hole_barrier_ev": null, "r2scan_gap_at_one_k_point_ev": 1.233}, "mean_of_all_stacks": {"electron_barrier_ev": null, "hole_barrier_ev": null, "percent_with_a_gap": 100.0}, "partly_crystallised": false, "strongest_bragg_peak_of_the_cations": 0.3, "mean_atom_of_the_channel_faces": {"bonds_to_insulator_anions": 2.062, "bonds_to_insulator_cations": 0.0, "bonds_along_the_face": 0.0, "share_with_under_four_bonds": 0.0}, "largest_force_left_ev_angstrom": 0.095, "quench_ps": 14.1, "structure_from_learned_potential": {"lattice_angstrom": [[10.88, 0.0, 0.0], [0.0, 10.88, 0.0], [0.0, 0.0, 31.786]], "sites_fractional": [["Si", 0.0204, 0.0292, 0.4301], ["Si", 0.2287, 0.235, 0.4315], ["Si", 0.9755, 0.4827, 0.428], ["Si", 0.2732, 0.7706, 0.4257], ["Si", 0.4875, 0.9681, 0.4274], ["Si", 0.7724, 0.272, 0.4271], ["Si", 0.5221, 0.5092, 0.424], ["Si", 0.7292, 0.7259, 0.4279], ["Si", 0.1223, 0.3737, 0.387], ["Si", 0.3776, 0.1253, 0.3901], ["Si", 0.1267, 0.8827, 0.387], ["Si", 0.376, 0.6227, 0.3849], ["Si", 0.6313, 0.3725, 0.3823], ["Si", 0.8812, 0.1303, 0.3853], ["Si", 0.6276, 0.8695, 0.384], ["Si", 0.8759, 0.6265, 0.385], ["Si", 0.0018, 0.2523, 0.3415], ["Si", 0.2533, 0.0039, 0.3435], ["Si", 0.0031, 0.7539, 0.3437], ["Si", 0.2478, 0.4986, 0.3435], ["Si", 0.4988, 0.2471, 0.3435], ["Si", 0.7529, 0.0021, 0.3436], ["Si", 0.4999, 0.7476, 0.3414], ["Si", 0.7528, 0.5022, 0.341], ["Si", 0.125, 0.125, 0.2995], ["Si", 0.375, 0.375, 0.2995], ["Si", 0.125, 0.625, 0.2995], ["Si", 0.375, 0.875, 0.2995], ["Si", 0.625, 0.125, 0.2995], ["Si", 0.875, 0.375, 0.2995], ["Si", 0.625, 0.625, 0.2995], ["Si", 0.875, 0.875, 0.2995], ["Si", 0.0, 0.0, 0.2567], ["Si", 0.25, 0.25, 0.2567], ["Si", 0.0, 0.5, 0.2567], ["Si", 0.25, 0.75, 0.2567], ["Si", 0.5, 0.0, 0.2567], ["Si", 0.75, 0.25, 0.2567], ["Si", 0.5, 0.5, 0.2567], ["Si", 0.75, 0.75, 0.2567], ["Si", 0.125, 0.375, 0.2139], ["Si", 0.375, 0.125, 0.2139], ["Si", 0.125, 0.875, 0.2139], ["Si", 0.375, 0.625, 0.2139], ["Si", 0.625, 0.375, 0.2139], ["Si", 0.875, 0.125, 0.2139], ["Si", 0.625, 0.875, 0.2139], ["Si", 0.875, 0.625, 0.2139], ["Si", 0.0, 0.25, 0.1711], ["Si", 0.25, 0.0, 0.1711], ["Si", 0.0, 0.75, 0.1711], ["Si", 0.25, 0.5, 0.1711], ["Si", 0.5, 0.25, 0.1711], ["Si", 0.75, 0.0, 0.1711], ["Si", 0.5, 0.75, 0.1711], ["Si", 0.75, 0.5, 0.1711], ["Si", 0.125, 0.125, 0.1284], ["Si", 0.375, 0.375, 0.1284], ["Si", 0.125, 0.625, 0.1284], ["Si", 0.375, 0.875, 0.1284], ["Si", 0.625, 0.125, 0.1284], ["Si", 0.875, 0.375, 0.1284], ["Si", 0.625, 0.625, 0.1284], ["Si", 0.875, 0.875, 0.1284], ["Si", 0.9947, 0.0078, 0.0855], ["Si", 0.2446, 0.2542, 0.0846], ["Si", 0.9964, 0.5013, 0.0828], ["Si", 0.2494, 0.7504, 0.0868], ["Si", 0.5035, 0.9985, 0.0871], ["Si", 0.7539, 0.2481, 0.0853], ["Si", 0.4992, 0.5003, 0.0859], ["Si", 0.7516, 0.7482, 0.0837], ["Si", 0.1207, 0.375, 0.038], ["Si", 0.3803, 0.1287, 0.0472], ["Si", 0.1237, 0.8799, 0.046], ["Si", 0.3692, 0.6204, 0.0442], ["Si", 0.6287, 0.3794, 0.0443], ["Si", 0.8639, 0.1179, 0.0399], ["Si", 0.6227, 0.8715, 0.0426], ["Si", 0.867, 0.6246, 0.0368], ["Si", 0.9673, 0.2723, 0.9977], ["Si", 0.279, 0.9828, 0.007], ["Si", 0.0205, 0.7389, 0.0018], ["Si", 0.2283, 0.5243, 0.9982], ["Si", 0.5175, 0.2399, 0.0047], ["Si", 0.6856, 0.9945, 0.9863], ["Si", 0.4745, 0.7632, 0.0035], ["Si", 0.7534, 0.4773, 0.9933], ["Nd", 0.7351, 0.2589, 0.5829], ["Nd", 0.2381, 0.3754, 0.8475], ["Al", 0.9358, 0.4588, 0.8053], ["O", 0.9315, 0.3224, 0.835], ["Al", 0.4152, 0.3395, 0.5015], ["O", 0.2261, 0.7174, 0.4703], ["O", 0.0971, 0.4913, 0.7975], ["O", 0.1004, 0.2423, 0.6712], ["O", 0.8766, 0.3506, 0.695], ["O", 0.6072, 0.1246, 0.9885], ["O", 0.1264, 0.1761, 0.8305], ["O", 0.6446, 0.087, 0.6259], ["O", 0.537, 0.4687, 0.7766], ["Al", 0.4976, 0.3433, 0.8108], ["Al", 0.991, 0.1989, 0.8026], ["Al", 0.7363, 0.0001, 0.9026], ["Nd", 0.483, 0.4996, 0.9245], ["O", 0.8692, 0.4097, 0.5426], ["O", 0.1342, 0.5788, 0.7127], ["O", 0.3529, 0.296, 0.7918], ["Nd", 0.9286, 0.5943, 0.6936], ["O", 0.4647, 0.2921, 0.9602], ["Nd", 0.2555, 0.2435, 0.7262], ["O", 0.2601, 0.8294, 0.6725], ["Al", 0.5424, 0.8056, 0.9106], ["O", 0.8871, 0.0064, 0.8805], ["O", 0.6344, 0.907, 0.8698], ["O", 0.6261, 0.6146, 0.4384], ["Al", 0.3182, 0.9532, 0.7017], ["O", 0.8606, 0.8997, 0.6106], ["O", 0.1336, 0.9737, 0.8861], ["O", 0.2899, 0.9581, 0.8192], ["O", 0.6985, 0.4797, 0.9454], ["O", 0.5585, 0.9879, 0.4719], ["Al", 0.9675, 0.2213, 0.7032], ["Al", 0.0521, 0.2711, 0.6197], ["Nd", 0.8829, 0.9175, 0.7455], ["O", 0.7135, 0.2116, 0.4685], ["O", 0.1667, 0.2271, 0.5832], ["O", 0.7665, 0.4463, 0.6217], ["O", 0.6764, 0.2296, 0.7377], ["O", 0.1261, 0.1305, 0.4451], ["Al", 0.0053, 0.9279, 0.855], ["O", 0.5584, 0.6709, 0.8768], ["O", 0.2053, 0.0058, 0.7362], ["O", 0.6409, 0.4637, 0.6973], ["O", 0.1009, 0.6986, 0.6255], ["O", 0.8941, 0.0761, 0.6895], ["Al", 0.184, 0.9142, 0.7803], ["O", 0.9694, 0.6829, 0.7706], ["O", 0.6444, 0.0148, 0.7842], ["O", 0.492, 0.4435, 0.4681], ["O", 0.0207, 0.7677, 0.8621], ["Al", 0.1017, 0.8313, 0.6582], ["Nd", 0.6053, 0.0559, 0.6964], ["O", 0.8655, 0.3857, 0.4435], ["O", 0.3823, 0.866, 0.4432], ["O", 0.0022, 0.8031, 0.9563], ["O", 0.0357, 0.7804, 0.5301], ["O", 0.0282, 0.5432, 0.4719], ["O", 0.8061, 0.0001, 0.9559], ["O", 0.2412, 0.0484, 0.9631], ["O", 0.3247, 0.1755, 0.8768], ["O", 0.9487, 0.9782, 0.47], ["Nd", 0.2778, 0.0461, 0.604], ["O", 0.5168, 0.7067, 0.958], ["O", 0.2699, 0.3065, 0.4747], ["O", 0.0249, 0.4302, 0.6084], ["O", 0.266, 0.6092, 0.867], ["Nd", 0.1372, 0.3858, 0.5363], ["Nd", 0.8547, 0.8923, 0.5253], ["Nd", 0.4315, 0.815, 0.5281], ["Nd", 0.189, 0.7343, 0.9148], ["O", 0.5666, 0.7682, 0.7896], ["O", 0.0868, 0.975, 0.6336], ["Al", 0.6131, 0.9902, 0.5832], ["O", 0.1277, 0.6368, 0.988], ["Nd", 0.4467, 0.094, 0.9235], ["O", 0.4597, 0.4211, 0.858], ["O", 0.0362, 0.9411, 0.8008], ["O", 0.9831, 0.8028, 0.6936], ["O", 0.8687, 0.5651, 0.8414], ["Al", 0.748, 0.3708, 0.7266], ["O", 0.1616, 0.5938, 0.5446], ["O", 0.7372, 0.6719, 0.6519], ["O", 0.3892, 0.853, 0.8978], ["O", 0.8584, 0.1185, 0.7907], ["O", 0.637, 0.2713, 0.8219], ["O", 0.6074, 0.4062, 0.5527], ["O", 0.5, 0.5372, 0.6227], ["Al", 0.122, 0.6256, 0.7657], ["O", 0.6552, 0.8348, 0.5759], ["O", 0.2621, 0.8332, 0.5709], ["Al", 0.2266, 0.0699, 0.853], ["Nd", 0.3767, 0.7572, 0.8305], ["O", 0.4556, 0.9123, 0.7246], ["Al", 0.4996, 0.4962, 0.7243], ["O", 0.7725, 0.7532, 0.4759], ["Al", 0.8876, 0.4981, 0.5885], ["O", 0.3699, 0.869, 0.9918], ["Al", 0.1356, 0.7342, 0.5731], ["O", 0.7971, 0.8014, 0.8128], ["Al", 0.9248, 0.7081, 0.8238], ["Al", 0.5541, 0.7895, 0.7328], ["O", 0.3566, 0.4181, 0.5465], ["Al", 0.1013, 0.6642, 0.4984], ["O", 0.4812, 0.655, 0.7135], ["Al", 0.9313, 0.0261, 0.6362], ["O", 0.3672, 0.4289, 0.7038], ["O", 0.8621, 0.375, 0.9853], ["O", 0.6908, 0.8596, 0.7149], ["O", 0.6035, 0.9315, 0.9447], ["O", 0.4833, 0.203, 0.5116], ["Al", 0.6091, 0.1222, 0.4971], ["O", 0.9908, 0.2319, 0.9477], ["O", 0.0447, 0.2368, 0.7518], ["Nd", 0.0241, 0.0199, 0.9497], ["O", 0.3639, 0.0875, 0.6738], ["Nd", 0.7127, 0.5417, 0.5118], ["Nd", 0.2999, 0.6064, 0.6666], ["Nd", 0.8146, 0.298, 0.9017], ["Al", 0.6504, 0.5348, 0.6459], ["Al", 0.4832, 0.5, 0.5683], ["O", 0.5194, 0.6307, 0.5377], ["O", 0.9244, 0.1712, 0.6097], ["O", 0.2808, 0.506, 0.951], ["Al", 0.7699, 0.7634, 0.6079], ["O", 0.8371, 0.6494, 0.5728], ["O", 0.217, 0.7524, 0.7772], ["O", 0.457, 0.986, 0.5709], ["O", 0.6958, 0.0665, 0.5408], ["Nd", 0.6628, 0.5836, 0.8207], ["Al", 0.6602, 0.886, 0.8154], ["O", 0.6792, 0.1527, 0.9019], ["O", 0.8171, 0.4651, 0.7661], ["Al", 0.7046, 0.1635, 0.7889]]}, "structure_after_r2scan": {"lattice_angstrom": [[10.88, 0.0, 0.0], [0.0, 10.88, 0.0], [0.0, 0.0, 31.786]], "sites_fractional": [["Si", 0.0178, 0.029, 0.4313], ["Si", 0.2257, 0.2343, 0.4321], ["Si", 0.9737, 0.4793, 0.4288], ["Si", 0.271, 0.7704, 0.4259], ["Si", 0.4857, 0.9643, 0.4291], ["Si", 0.7694, 0.271, 0.4267], ["Si", 0.5217, 0.5082, 0.4242], ["Si", 0.7291, 0.7234, 0.4287], ["Si", 0.1212, 0.3724, 0.3872], ["Si", 0.3771, 0.1244, 0.3916], ["Si", 0.1256, 0.8837, 0.3877], ["Si", 0.375, 0.6226, 0.3857], ["Si", 0.6291, 0.372, 0.3821], ["Si", 0.8798, 0.1291, 0.3858], ["Si", 0.6267, 0.8686, 0.3851], ["Si", 0.8769, 0.6264, 0.3858], ["Si", 0.0005, 0.2509, 0.3416], ["Si", 0.2529, 0.004, 0.3438], ["Si", 0.0034, 0.7539, 0.3438], ["Si", 0.2475, 0.4982, 0.3435], ["Si", 0.4974, 0.2457, 0.3435], ["Si", 0.7519, 0.0011, 0.3437], ["Si", 0.4996, 0.7469, 0.3417], ["Si", 0.7525, 0.502, 0.3413], ["Si", 0.125, 0.125, 0.2995], ["Si", 0.375, 0.375, 0.2995], ["Si", 0.125, 0.625, 0.2995], ["Si", 0.375, 0.875, 0.2995], ["Si", 0.625, 0.125, 0.2995], ["Si", 0.875, 0.375, 0.2995], ["Si", 0.625, 0.625, 0.2995], ["Si", 0.875, 0.875, 0.2995], ["Si", 0.0, 0.0, 0.2567], ["Si", 0.25, 0.25, 0.2567], ["Si", 0.0, 0.5, 0.2567], ["Si", 0.25, 0.75, 0.2567], ["Si", 0.5, 0.0, 0.2567], ["Si", 0.75, 0.25, 0.2567], ["Si", 0.5, 0.5, 0.2567], ["Si", 0.75, 0.75, 0.2567], ["Si", 0.125, 0.375, 0.2139], ["Si", 0.375, 0.125, 0.2139], ["Si", 0.125, 0.875, 0.2139], ["Si", 0.375, 0.625, 0.2139], ["Si", 0.625, 0.375, 0.2139], ["Si", 0.875, 0.125, 0.2139], ["Si", 0.625, 0.875, 0.2139], ["Si", 0.875, 0.625, 0.2139], ["Si", 0.0, 0.25, 0.1711], ["Si", 0.25, 0.0, 0.1711], ["Si", 0.0, 0.75, 0.1711], ["Si", 0.25, 0.5, 0.1711], ["Si", 0.5, 0.25, 0.1711], ["Si", 0.75, 0.0, 0.1711], ["Si", 0.5, 0.75, 0.1711], ["Si", 0.75, 0.5, 0.1711], ["Si", 0.125, 0.125, 0.1284], ["Si", 0.375, 0.375, 0.1284], ["Si", 0.125, 0.625, 0.1284], ["Si", 0.375, 0.875, 0.1284], ["Si", 0.625, 0.125, 0.1284], ["Si", 0.875, 0.375, 0.1284], ["Si", 0.625, 0.625, 0.1284], ["Si", 0.875, 0.875, 0.1284], ["Si", 0.9934, 0.0083, 0.0853], ["Si", 0.2448, 0.2526, 0.0837], ["Si", 0.9958, 0.4998, 0.0817], ["Si", 0.2489, 0.7504, 0.0873], ["Si", 0.5017, 0.9997, 0.0865], ["Si", 0.7549, 0.2471, 0.0849], ["Si", 0.4993, 0.4999, 0.0863], ["Si", 0.7499, 0.7492, 0.0831], ["Si", 0.1184, 0.3698, 0.036], ["Si", 0.3763, 0.1243, 0.0449], ["Si", 0.1213, 0.8782, 0.0468], ["Si", 0.3676, 0.6182, 0.0452], ["Si", 0.627, 0.3783, 0.0446], ["Si", 0.8592, 0.1118, 0.0384], ["Si", 0.6164, 0.8697, 0.0419], ["Si", 0.8642, 0.6245, 0.0356], ["Si", 0.9605, 0.2662, 0.9964], ["Si", 0.2708, 0.9773, 0.0049], ["Si", 0.0211, 0.7384, 0.002], ["Si", 0.2284, 0.5238, 0.9991], ["Si", 0.5176, 0.2391, 0.0048], ["Si", 0.6736, 0.9895, 0.9846], ["Si", 0.4674, 0.7602, 0.0032], ["Si", 0.7497, 0.4738, 0.9925], ["Nd", 0.7342, 0.2601, 0.5808], ["Nd", 0.2412, 0.3647, 0.8438], ["Al", 0.9301, 0.4513, 0.8043], ["O", 0.9272, 0.314, 0.8339], ["Al", 0.4137, 0.3392, 0.5017], ["O", 0.2169, 0.7163, 0.4691], ["O", 0.0916, 0.484, 0.7971], ["O", 0.0979, 0.244, 0.6691], ["O", 0.8738, 0.3482, 0.6948], ["O", 0.6113, 0.1294, 0.9869], ["O", 0.126, 0.1676, 0.8293], ["O", 0.6483, 0.0881, 0.6273], ["O", 0.5314, 0.4747, 0.7778], ["Al", 0.4995, 0.3421, 0.8103], ["Al", 0.9929, 0.1938, 0.8006], ["Al", 0.7361, 0.9969, 0.9], ["Nd", 0.4797, 0.5001, 0.9234], ["O", 0.851, 0.4074, 0.5413], ["O", 0.1245, 0.5752, 0.7114], ["O", 0.3573, 0.2923, 0.7889], ["Nd", 0.9169, 0.5944, 0.6983], ["O", 0.4659, 0.2955, 0.9601], ["Nd", 0.2544, 0.2406, 0.723], ["O", 0.2562, 0.8264, 0.6744], ["Al", 0.5308, 0.8021, 0.911], ["O", 0.8858, 0.9971, 0.8782], ["O", 0.6301, 0.8992, 0.8713], ["O", 0.6283, 0.6104, 0.4394], ["Al", 0.3165, 0.954, 0.7009], ["O", 0.8581, 0.8971, 0.6089], ["O", 0.1289, 0.9665, 0.885], ["O", 0.2873, 0.9439, 0.8202], ["O", 0.6929, 0.4707, 0.9442], ["O", 0.5557, 0.9813, 0.4744], ["Al", 0.9674, 0.22, 0.702], ["Al", 0.0492, 0.2683, 0.6172], ["Nd", 0.8822, 0.9169, 0.7445], ["O", 0.7087, 0.2084, 0.4674], ["O", 0.1659, 0.2236, 0.5816], ["O", 0.7615, 0.4426, 0.6217], ["O", 0.6704, 0.2249, 0.7367], ["O", 0.1233, 0.1308, 0.4466], ["Al", 0.0049, 0.9175, 0.8533], ["O", 0.5527, 0.6647, 0.8762], ["O", 0.2092, 0.0039, 0.7376], ["O", 0.6346, 0.4619, 0.6974], ["O", 0.108, 0.6981, 0.6247], ["O", 0.8946, 0.072, 0.6893], ["Al", 0.1846, 0.9052, 0.7798], ["O", 0.9642, 0.676, 0.7699], ["O", 0.6416, 0.0153, 0.7879], ["O", 0.4933, 0.4437, 0.4691], ["O", 0.0182, 0.7577, 0.8613], ["Al", 0.0988, 0.828, 0.6581], ["Nd", 0.6076, 0.0535, 0.6961], ["O", 0.8615, 0.3845, 0.4436], ["O", 0.3807, 0.8627, 0.4455], ["O", 0.0076, 0.8026, 0.9559], ["O", 0.0303, 0.7784, 0.5306], ["O", 0.027, 0.535, 0.4735], ["O", 0.7927, 0.9774, 0.9531], ["O", 0.2255, 0.0432, 0.9622], ["O", 0.3225, 0.1692, 0.8757], ["O", 0.9453, 0.9808, 0.4717], ["Nd", 0.2723, 0.0469, 0.6028], ["O", 0.5161, 0.7017, 0.9582], ["O", 0.266, 0.3085, 0.4753], ["O", 0.0201, 0.4243, 0.6026], ["O", 0.2604, 0.5916, 0.8653], ["Nd", 0.1427, 0.3903, 0.5363], ["Nd", 0.8509, 0.8874, 0.5249], ["Nd", 0.4362, 0.8229, 0.53], ["Nd", 0.1873, 0.7212, 0.9148], ["O", 0.5576, 0.7668, 0.7901], ["O", 0.0849, 0.9724, 0.6335], ["Al", 0.6138, 0.9942, 0.5841], ["O", 0.1265, 0.6344, 0.9879], ["Nd", 0.4601, 0.1132, 0.9219], ["O", 0.4563, 0.4072, 0.8592], ["O", 0.0336, 0.9292, 0.7989], ["O", 0.979, 0.8006, 0.6934], ["O", 0.8617, 0.5563, 0.8407], ["Al", 0.7431, 0.3668, 0.7252], ["O", 0.1629, 0.5963, 0.5442], ["O", 0.7346, 0.6695, 0.6518], ["O", 0.3728, 0.827, 0.897], ["O", 0.8601, 0.1155, 0.7858], ["O", 0.6438, 0.2767, 0.8204], ["O", 0.5971, 0.4035, 0.5537], ["O", 0.4929, 0.5384, 0.6238], ["Al", 0.1177, 0.6177, 0.765], ["O", 0.6506, 0.8373, 0.5755], ["O", 0.2602, 0.8409, 0.5689], ["Al", 0.2262, 0.0608, 0.8528], ["Nd", 0.3694, 0.7414, 0.8308], ["O", 0.4586, 0.9152, 0.7208], ["Al", 0.4939, 0.4965, 0.7248], ["O", 0.7696, 0.7497, 0.4774], ["Al", 0.8793, 0.4951, 0.5868], ["O", 0.3561, 0.858, 0.9903], ["Al", 0.1374, 0.7368, 0.5721], ["O", 0.7894, 0.7911, 0.8125], ["Al", 0.9199, 0.6997, 0.8234], ["Al", 0.5502, 0.7897, 0.733], ["O", 0.3524, 0.4177, 0.5466], ["Al", 0.0962, 0.662, 0.4984], ["O", 0.4754, 0.6558, 0.7138], ["Al", 0.9284, 0.0236, 0.635], ["O", 0.3607, 0.4291, 0.7047], ["O", 0.8622, 0.3762, 0.9844], ["O", 0.6913, 0.8584, 0.7179], ["O", 0.5736, 0.9369, 0.9456], ["O", 0.4783, 0.2001, 0.5098], ["Al", 0.6065, 0.1204, 0.4971], ["O", 0.975, 0.2237, 0.9458], ["O", 0.0491, 0.2356, 0.7502], ["Nd", 0.0155, 0.0134, 0.9446], ["O", 0.3546, 0.09, 0.6727], ["Nd", 0.7009, 0.5408, 0.5123], ["Nd", 0.2957, 0.6097, 0.6687], ["Nd", 0.8115, 0.3021, 0.9002], ["Al", 0.6457, 0.5325, 0.6456], ["Al", 0.4771, 0.5016, 0.5691], ["O", 0.5155, 0.6331, 0.5392], ["O", 0.9207, 0.169, 0.6087], ["O", 0.2855, 0.5134, 0.9519], ["Al", 0.7647, 0.7615, 0.6071], ["O", 0.8259, 0.6459, 0.5716], ["O", 0.2162, 0.7424, 0.7762], ["O", 0.4573, 0.9915, 0.5732], ["O", 0.6953, 0.0695, 0.5414], ["Nd", 0.6599, 0.5877, 0.8201], ["Al", 0.6544, 0.8815, 0.8161], ["O", 0.6786, 0.1492, 0.9003], ["O", 0.8129, 0.4647, 0.7641], ["Al", 0.7056, 0.1618, 0.7884]]}, "definitions": "The barrier for holes is the channel's valence edge less the insulator's, and that for electrons is the insulator's conduction edge less the channel's. By our own rule, the glass's valence edge passes over one filled level for every 20 anions, which in oxides usually puts it 0.2 to 0.7 eV under the highest, and with nitrogen can put it further. Its conduction edge passes over up to as many empty levels that are spread over fewer than ten atoms.", "run_times": ["r²SCAN and HSE06 on the channel's crystal in our DFT code (8 atoms): 26 s on 16 vCPUs (Intel Xeon).", "melt, quench and vibrations of the glass with PET-MAD, 6 runs (110 atoms): 1,708 to 1,842 s each on 4 vCPUs (Intel Xeon).", "r²SCAN relaxation of the glass in our DFT code, 6 runs (110 atoms): 166 to 825 s each on 16 vCPUs (AMD EPYC, Intel Xeon).", "levels of the glass in our DFT code, once with HSE06 and twice with dielectric-dependent PBE0, 6 runs (110 atoms): 182 to 276 s each on 16 vCPUs (AMD EPYC).", "melt and quench of the insulator on the channel with PET-MAD, 10 runs (224 atoms): 837 to 1,751 s each on 16 vCPUs (AMD EPYC).", "r²SCAN relaxation of the stack in our DFT code, 10 runs (224 atoms): 132 to 279 s each on 16 vCPUs (AMD EPYC, Intel Xeon)."]}